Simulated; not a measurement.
{"formula": "Ga4SnS7", "space_group": "Pc", "property": "infrared spectrum", "method": {"name": "r²SCAN, from the harmonic vibrations at Γ and the Born charges", "program": "dft", "known_error": "In our tests of r²SCAN on 200 measured infrared and Raman lines of 41 crystals, half of the frequencies were within 1.6% and nine in ten within 7%, soft ones worst, but no intensity was compared with a measurement."}, "notes": ["By symmetry, the optical modes are 34A′ + 35A″, seen in both Raman and infrared spectra.", "Only a few kinds of bond are examined in naming a mode's motion, so it may also stretch others.", "The lines are at their harmonic, transverse frequencies. Stability away from Γ wasn't calculated. Intensities are areas, averaged over directions and for a mole of the formula as it's written. A relative one has the largest as 100. Brackets give the direction of the field that is absorbed. Only the main shares of the kinetic energy are given.", "The values leave out spin–orbit coupling.", "The remaining notes are on the crystal's structure and ground state.", "The gap in r²SCAN is typically 20 to 30% too narrow, by our tests."], "structure": {"cell": {"a": 7.31, "b": 6.42, "c": 12.515, "beta": 106.36}, "sites": [["Ga", "2a", 0, 0.0605, 0], ["Ga", "2a", 0.2491, 0.4251, 0.508], ["Ga", "2a", 0.3703, 0.2469, 0.2424], ["Ga", "2a", 0.5044, 0.0726, 0.0022], ["Sn", "2a", 0.8489, 0.3677, 0.1984], ["S", "2a", 0.0916, 0.0642, 0.1915], ["S", "2a", 0.2163, 0.2435, 0.9294], ["S", "2a", 0.3629, 0.4198, 0.6924], ["S", "2a", 0.4771, 0.2628, 0.4367], ["S", "2a", 0.6029, 0.0608, 0.1935], ["S", "2a", 0.7325, 0.2586, 0.9565], ["S", "2a", 0.9626, 0.2702, 0.4358]], "relaxed_in": "r²SCAN", "starting_structure": "a measured one from the Crystallography Open Database"}, "values": {"infrared_active_lines": 69, "strongest_line_cm-1": 309, "its_intensity_km_per_mol": 450, "total_intensity_km_per_mol": 3763, "highest_polar_longitudinal_frequency_cm-1": 408, "lines": [{"frequency_cm-1": 38, "symmetry": "A″ (∥ b)", "relative_intensity": 0, "raman_active": true, "kinetic_energy": "Ga 40%, S 31%, Sn 29%"}, {"frequency_cm-1": 39, "symmetry": "A′ (⊥ b)", "relative_intensity": 14, "raman_active": true, "kinetic_energy": "Sn 51%, Ga 32%, S 17%"}, {"frequency_cm-1": 48, "symmetry": "A′ (⊥ b)", "relative_intensity": 11, "raman_active": true, "kinetic_energy": "Sn 35%, S 33%, Ga 31%"}, {"frequency_cm-1": 50, "symmetry": "A″ (∥ b)", "relative_intensity": 0, "raman_active": true, "kinetic_energy": "Sn 45%, S 39%, Ga 16%"}, {"frequency_cm-1": 55, "symmetry": "A′ (⊥ b)", "relative_intensity": 13, "raman_active": true, "kinetic_energy": "S 51%, Sn 36%"}, {"frequency_cm-1": 59, "symmetry": "A″ (∥ b)", "relative_intensity": 0, "raman_active": true, "kinetic_energy": "Sn 73%, S 20%"}, {"frequency_cm-1": 71, "symmetry": "A″ (∥ b)", "relative_intensity": 0, "raman_active": true, "kinetic_energy": "Ga 50%, S 36%"}, {"frequency_cm-1": 75, "symmetry": "A″ (∥ b)", "relative_intensity": 0, "raman_active": true, "kinetic_energy": "S 48%, Ga 46%"}, {"frequency_cm-1": 79, "symmetry": "A′ (⊥ b)", "relative_intensity": 6, "raman_active": true, "kinetic_energy": "Sn 45%, S 29%, Ga 26%"}, {"frequency_cm-1": 84, "symmetry": "A′ (⊥ b)", "relative_intensity": 1, "raman_active": true, "kinetic_energy": "S 45%, Ga 35%, Sn 21%"}, {"frequency_cm-1": 90, "symmetry": "A″ (∥ b)", "relative_intensity": 0, "raman_active": true, "kinetic_energy": "Ga 44%, Sn 33%, S 23%"}, {"frequency_cm-1": 94, "symmetry": "A′ (⊥ b)", "relative_intensity": 2, "raman_active": true, "kinetic_energy": "Ga 55%, S 26%, Sn 20%"}, {"frequency_cm-1": 100, "symmetry": "A″ (∥ b)", "relative_intensity": 0, "raman_active": true, "kinetic_energy": "Ga 49%, S 29%, Sn 21%"}, {"frequency_cm-1": 102, "symmetry": "A″ (∥ b)", "relative_intensity": 0, "raman_active": true, "kinetic_energy": "Ga 71%, S 28%"}, {"frequency_cm-1": 103, "symmetry": "A′ (⊥ b)", "relative_intensity": 0, "raman_active": true, "kinetic_energy": "Ga 68%, S 28%"}, {"frequency_cm-1": 105, "symmetry": "A′ (⊥ b)", "relative_intensity": 4, "raman_active": true, "kinetic_energy": "Ga 63%, S 35%"}, {"frequency_cm-1": 106, "symmetry": "A″ (∥ b)", "relative_intensity": 0, "raman_active": true, "kinetic_energy": "Ga 57%, S 39%"}, {"frequency_cm-1": 109, "symmetry": "A′ (⊥ b)", "relative_intensity": 6, "raman_active": true, "kinetic_energy": "Ga 60%, S 39%"}, {"frequency_cm-1": 111, "symmetry": "A″ (∥ b)", "relative_intensity": 1, "raman_active": true, "kinetic_energy": "Ga 49%, S 48%"}, {"frequency_cm-1": 119, "symmetry": "A′ (⊥ b)", "relative_intensity": 10, "raman_active": true, "kinetic_energy": "Ga 64%, S 34%"}, {"frequency_cm-1": 123, "symmetry": "A″ (∥ b)", "relative_intensity": 1, "raman_active": true, "kinetic_energy": "Ga 59%, S 39%"}, {"frequency_cm-1": 126, "symmetry": "A′ (⊥ b)", "relative_intensity": 0, "raman_active": true, "kinetic_energy": "Ga 64%, S 33%"}, {"frequency_cm-1": 139, "symmetry": "A″ (∥ b)", "relative_intensity": 3, "raman_active": true, "kinetic_energy": "Ga 61%, S 33%"}, {"frequency_cm-1": 142, "symmetry": "A″ (∥ b)", "relative_intensity": 0, "raman_active": true, "kinetic_energy": "Ga 55%, S 34%"}, {"frequency_cm-1": 144, "symmetry": "A′ (⊥ b)", "relative_intensity": 0, "raman_active": true, "kinetic_energy": "Ga 54%, S 37%"}, {"frequency_cm-1": 152, "symmetry": "A′ (⊥ b)", "relative_intensity": 31, "raman_active": true, "kinetic_energy": "S 71%, Ga 29%"}, {"frequency_cm-1": 155, "symmetry": "A″ (∥ b)", "relative_intensity": 7, "raman_active": true, "kinetic_energy": "S 64%, Ga 36%"}, {"frequency_cm-1": 163, "symmetry": "A′ (⊥ b)", "relative_intensity": 2, "raman_active": true, "kinetic_energy": "Ga 57%, S 40%"}, {"frequency_cm-1": 164, "symmetry": "A″ (∥ b)", "relative_intensity": 8, "raman_active": true, "kinetic_energy": "Ga 63%, S 33%"}, {"frequency_cm-1": 167, "symmetry": "A′ (⊥ b)", "relative_intensity": 10, "raman_active": true, "kinetic_energy": "S 76%, Ga 20%"}, {"frequency_cm-1": 173, "symmetry": "A″ (∥ b)", "relative_intensity": 0, "raman_active": true, "kinetic_energy": "S 61%, Ga 37%"}, {"frequency_cm-1": 180, "symmetry": "A″ (∥ b)", "relative_intensity": 0, "raman_active": true, "kinetic_energy": "S 63%, Ga 37%"}, {"frequency_cm-1": 189, "symmetry": "A′ (⊥ b)", "relative_intensity": 6, "raman_active": true, "kinetic_energy": "Ga 56%, S 43%"}, {"frequency_cm-1": 224, "symmetry": "A″ (∥ b)", "relative_intensity": 0, "raman_active": true, "kinetic_energy": "S 88%"}, {"frequency_cm-1": 224, "symmetry": "A′ (⊥ b)", "relative_intensity": 60, "raman_active": true, "kinetic_energy": "S 88%"}, {"frequency_cm-1": 256, "symmetry": "A″ (∥ b)", "relative_intensity": 0, "raman_active": true, "kinetic_energy": "S 73%, Ga 26%"}, {"frequency_cm-1": 267, "symmetry": "A′ (⊥ b)", "relative_intensity": 2, "raman_active": true, "kinetic_energy": "S 75%, Ga 21%"}, {"frequency_cm-1": 271, "symmetry": "A′ (⊥ b)", "relative_intensity": 14, "raman_active": true, "kinetic_energy": "S 72%, Ga 20%"}, {"frequency_cm-1": 272, "symmetry": "A″ (∥ b)", "relative_intensity": 14, "raman_active": true, "kinetic_energy": "S 81%"}, {"frequency_cm-1": 283, "symmetry": "A″ (∥ b)", "relative_intensity": 4, "raman_active": true, "kinetic_energy": "S 76%, Ga 22%"}, {"frequency_cm-1": 285, "symmetry": "A′ (⊥ b)", "relative_intensity": 5, "raman_active": true, "kinetic_energy": "S 63%, Ga 37%", "motion": "stretches Ga–S"}, {"frequency_cm-1": 305, "symmetry": "A′ (⊥ b)", "relative_intensity": 0, "raman_active": true, "kinetic_energy": "S 83%, Ga 16%", "motion": "stretches Ga–S"}, {"frequency_cm-1": 307, "symmetry": "A″ (∥ b)", "relative_intensity": 38, "raman_active": true, "kinetic_energy": "S 78%, Ga 22%", "motion": "stretches Ga–S"}, {"frequency_cm-1": 309, "symmetry": "A′ (⊥ b)", "relative_intensity": 100, "raman_active": true, "kinetic_energy": "S 78%, Ga 22%", "motion": "stretches Ga–S"}, {"frequency_cm-1": 312, "symmetry": "A″ (∥ b)", "relative_intensity": 3, "raman_active": true, "kinetic_energy": "S 80%, Ga 20%", "motion": "stretches Ga–S"}, {"frequency_cm-1": 314, "symmetry": "A′ (⊥ b)", "relative_intensity": 62, "raman_active": true, "kinetic_energy": "S 78%, Ga 22%", "motion": "stretches Ga–S"}, {"frequency_cm-1": 315, "symmetry": "A″ (∥ b)", "relative_intensity": 19, "raman_active": true, "kinetic_energy": "S 79%, Ga 21%", "motion": "stretches Ga–S"}, {"frequency_cm-1": 318, "symmetry": "A′ (⊥ b)", "relative_intensity": 48, "raman_active": true, "kinetic_energy": "S 79%, Ga 21%", "motion": "stretches Ga–S"}, {"frequency_cm-1": 321, "symmetry": "A′ (⊥ b)", "relative_intensity": 66, "raman_active": true, "kinetic_energy": "S 74%, Ga 25%", "motion": "stretches Ga–S"}, {"frequency_cm-1": 322, "symmetry": "A″ (∥ b)", "relative_intensity": 12, "raman_active": true, "kinetic_energy": "S 69%, Ga 31%", "motion": "stretches Ga–S"}, {"frequency_cm-1": 326, "symmetry": "A″ (∥ b)", "relative_intensity": 13, "raman_active": true, "kinetic_energy": "S 72%, Ga 28%", "motion": "stretches Ga–S"}, {"frequency_cm-1": 333, "symmetry": "A″ (∥ b)", "relative_intensity": 8, "raman_active": true, "kinetic_energy": "S 82%, Ga 18%", "motion": "stretches Ga–S"}, {"frequency_cm-1": 335, "symmetry": "A′ (⊥ b)", "relative_intensity": 2, "raman_active": true, "kinetic_energy": "S 78%, Ga 22%", "motion": "stretches Ga–S"}, {"frequency_cm-1": 337, "symmetry": "A′ (⊥ b)", "relative_intensity": 0, "raman_active": true, "kinetic_energy": "S 77%, Ga 23%", "motion": "stretches Ga–S"}, {"frequency_cm-1": 342, "symmetry": "A″ (∥ b)", "relative_intensity": 4, "raman_active": true, "kinetic_energy": "S 85%", "motion": "stretches Ga–S"}, {"frequency_cm-1": 343, "symmetry": "A′ (⊥ b)", "relative_intensity": 21, "raman_active": true, "kinetic_energy": "S 88%", "motion": "stretches Ga–S"}, {"frequency_cm-1": 345, "symmetry": "A″ (∥ b)", "relative_intensity": 4, "raman_active": true, "kinetic_energy": "S 80%, Ga 19%", "motion": "stretches Ga–S"}, {"frequency_cm-1": 348, "symmetry": "A′ (⊥ b)", "relative_intensity": 27, "raman_active": true, "kinetic_energy": "S 84%, Ga 16%", "motion": "stretches Ga–S"}, {"frequency_cm-1": 351, "symmetry": "A″ (∥ b)", "relative_intensity": 8, "raman_active": true, "kinetic_energy": "S 69%, Ga 31%", "motion": "stretches Ga–S"}, {"frequency_cm-1": 353, "symmetry": "A′ (⊥ b)", "relative_intensity": 0, "raman_active": true, "kinetic_energy": "S 64%, Ga 36%", "motion": "stretches Ga–S"}, {"frequency_cm-1": 353, "symmetry": "A″ (∥ b)", "relative_intensity": 6, "raman_active": true, "kinetic_energy": "S 83%, Ga 16%", "motion": "stretches Ga–S"}, {"frequency_cm-1": 361, "symmetry": "A′ (⊥ b)", "relative_intensity": 23, "raman_active": true, "kinetic_energy": "S 83%, Ga 17%", "motion": "stretches Ga–S"}, {"frequency_cm-1": 366, "symmetry": "A″ (∥ b)", "relative_intensity": 66, "raman_active": true, "kinetic_energy": "S 77%, Ga 23%", "motion": "stretches Ga–S"}, {"frequency_cm-1": 376, "symmetry": "A′ (⊥ b)", "relative_intensity": 15, "raman_active": true, "kinetic_energy": "S 79%, Ga 21%", "motion": "stretches Ga–S"}, {"frequency_cm-1": 378, "symmetry": "A″ (∥ b)", "relative_intensity": 0, "raman_active": true, "kinetic_energy": "S 81%, Ga 19%", "motion": "stretches Ga–S"}, {"frequency_cm-1": 384, "symmetry": "A′ (⊥ b)", "relative_intensity": 4, "raman_active": true, "kinetic_energy": "S 70%, Ga 30%", "motion": "stretches Ga–S"}, {"frequency_cm-1": 384, "symmetry": "A″ (∥ b)", "relative_intensity": 11, "raman_active": true, "kinetic_energy": "S 69%, Ga 31%", "motion": "stretches Ga–S"}, {"frequency_cm-1": 394, "symmetry": "A′ (⊥ b)", "relative_intensity": 31, "raman_active": true, "kinetic_energy": "S 79%, Ga 21%", "motion": "stretches Ga–S"}, {"frequency_cm-1": 405, "symmetry": "A″ (∥ b)", "relative_intensity": 5, "raman_active": true, "kinetic_energy": "S 74%, Ga 26%", "motion": "stretches Ga–S"}]}, "ground_state": {"method": "r²SCAN", "program": "dft", "energy_above_hull_meV_per_atom": 0, "magnetic_order": "none"}, "notes_on_the_results": {"notes": ["The Born charges, as means over directions and each element's atoms, are 2.53 for Ga, 2.66 for Sn and −1.83 for S. A line's dipole needn't follow from the mean Born charges, since their principal values run from 1.39 to 3.47 for Ga, from 1.57 to 3.49 for Sn and from −2.62 to −0.90 for S."]}, "run_times": {"this_property": ["r²SCAN DFPT Γ-point phonons, permittivity and Born charges with their ground state (24 atoms, 36 k-points, further k-points of its own for the field's response): 2.8 min on 16 vCPUs (AMD EPYC)."]}}